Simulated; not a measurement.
{"formula": "Zn2InGa", "space_group": "Cmcm", "property": "plasma frequency and Fermi velocity", "method": {"name": "r²SCAN", "program": "The DFT code and BoltzTraP2 26.3.1", "known_error": "In our tests on 28 metals, its plasma frequencies missed the measured ones by 13% in the median and were mostly too high, most of all in the magnets Fe and FeSn, at 1.7 and 2.6 times the measured."}, "notes": ["BoltzTraP2 interpolated the bands from 1672 irreducible k-points. The sums over the Fermi surface are at 300 K, without spin–orbit coupling. The plasma frequency is Drude's, unscreened. All electrons are taken to have one mean free path λ, which isn't calculated. Correlations that make electrons heavier are left out."], "values": {"plasma_frequency_eV": 8.76, "rms_fermi_velocity_1e5_m_per_s": 13.2, "resistivity_times_mean_free_path_1e-16_ohm_m2": 8.8, "lowest_plasma_frequency_eV": 7.49, "highest_plasma_frequency_eV": 9.54, "resistivity_times_mean_free_path_along_best_axis_1e-16_ohm_m2": 7.68, "resistivity_times_mean_free_path_along_worst_axis_1e-16_ohm_m2": 11.3}, "structure": {"cell": {"a": 4.106, "b": 10.376, "c": 6.945}, "sites": [["Zn", "8f", 0, 0.1264, 0.0591], ["In", "4c", 0, 0.4507, 0.25], ["Ga", "4c", 0, 0.7392, 0.25]], "relaxed_in": "r²SCAN", "starting_structure": "a calculated one from the Alexandria database"}, "ground_state": {"method": "r²SCAN", "program": "dft", "energy_above_hull_meV_per_atom": 92, "magnetic_order": "none"}, "notes_on_the_results": {"notes": ["The plasma frequency is 9.54 eV along b, 9.13 along a and 7.49 along c, with a root mean square of 8.76. On their own k-mesh, these sums have 0.31 states per eV and atom at the Fermi level.", "The resistivity times λ is 7.68 × 10⁻¹⁶ Ω m² along b, 8.21 along a and 11.3 along c, with a harmonic mean of 8.80."]}, "run_times": {"this_property": ["r²SCAN single point with band energies (8 atoms, 288 k-points, bands at 102 k-points): 20 s on 4 vCPUs (AMD EPYC).", "r²SCAN single point with band energies, 7 runs (8 atoms, 288 k-points): from 9 s (bands at 261 k-points) to 14 s (bands at 836 k-points) on 16 vCPUs (AMD EPYC), summing to 83 s.", "BoltzTraP2, band interpolation and Boltzmann transport, 4 runs (8 atoms): from 18 s (6 bands, 102 irreducible k-points) to 30 s (7 bands, 1,672 irreducible k-points) on 4 vCPUs (AMD EPYC), summing to 90 s.", "Together these used 29 vCPU-minutes."]}}